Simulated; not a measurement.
{"formula": "RbAuPuSe3", "space_group": "Cmcm", "property": "effective masses", "method": {"name": "r²SCAN+rVV10 without spin–orbit coupling or phonons, as the bare bands' conductivity masses, averaged over each edge's carriers at 300 K", "program": "The DFT code and BoltzTraP2 26.3.1", "known_error": "We have no test on magnets or on bands as narrow as its electrons', whose masses depend strongly on the functional, and whose real carriers often hop as small polarons."}, "notes": ["A carrier's mass is the harmonic mean over directions.", "The distance to the next band is the least at one k-point, among the states within 0.1 eV of the edge.", "The moments are held in their order, which a real crystal may have lost at 300 K. Another order, even of nearly the same energy, can halve or double a heavy mass.", "Values are capped at 50 mₑ. A heavier mass is only rough, and the interpolation's noise can make it far too light.", "In reality an actinide's 5f bands are much changed by spin–orbit coupling and by correlation, which are left out, so the figures for any edge that is made of them are only a rough guide.", "The remaining notes are on the crystal's structure and ground state.", "A partly filled 5f shell has several states in r²SCAN, and a calculation can end in one that is up to 0.1 eV per atom above the lowest, with another gap and another ranking of the magnetic orders.", "r²SCAN puts the filled 5f levels of plutonium too high and the empty ones too low, so the real gap may be much wider than r²SCAN's.", "r²SCAN+rVV10 can choose the wrong magnetic order, or give one to a crystal that really has none."], "caution": "Some of these results are doubtful; see the notes after them.", "values": {"electron_mass_mₑ": 8.8, "electron_masses_by_direction_mₑ": {"along a": 3.3, "along c": 30, "along b": "over 50"}, "electron_density_of_states_mass_mₑ": 7.4, "effective_density_of_conduction_states_at_300_K_per_cm3": 5e+20, "distance_to_the_next_conduction_band_of_its_spin_eV": 0.0, "hole_mass_mₑ": 1.9, "hole_masses_by_direction_mₑ": {"along c": 0.77, "along a": 3.6, "along b": "over 50"}, "hole_density_of_states_mass_mₑ": 3.0, "effective_density_of_valence_states_at_300_K_per_cm3": 1.3e+20, "distance_to_the_next_valence_band_of_its_spin_eV": 0.15}, "structure": {"cell": {"a": 4.211, "b": 14.833, "c": 10.72}, "sites": [["Rb", "4c", 0, 0.2522, 0.25], ["Au", "4c", 0, 0.547, 0.25], ["Pu", "4a", 0, 0, 0], ["Se", "4c", 0, 0.9352, 0.25], ["Se", "8f", 0, 0.3729, 0.5405]], "relaxed_in": "r²SCAN+rVV10", "starting_structure": "a calculated one from the Alexandria database"}, "ground_state": {"method": "r²SCAN+rVV10", "program": "dft", "energy_above_hull_meV_per_atom": 0, "magnetic_order": "antiferromagnetic"}, "notes_on_the_results": {"notes": ["Electrons: 3.26 mₑ along a, 30.3 along c and over 7100 along b, with a harmonic mean of 8.83. Their density-of-states mass, with all bands and valleys, is 7.36 mₑ. At the edge's own wavevector, the next band of its spin lies 0.05 eV higher. Among the states within 0.1 eV of the edge, that vertical distance falls to zero.", "Holes: 0.77 mₑ along c, 3.56 along a and 3400 along b, with a harmonic mean of 1.91. Their density-of-states mass, with all bands and valleys, is 2.99 mₑ. At the edge's own wavevector, the next band of its spin lies 0.20 eV lower. Among the states within 0.1 eV of the edge, that vertical distance falls to about 0.15 eV.", "The gap of these bands, 0.17 eV, is well under HSE06's, 0.53, so their edges may be other states than the real ones, or have other shapes.", "The magnetic cell is twice as large as the crystal's primitive cell. That folds the bands, so the next band can be the same one, brought from another wavevector.", "The remaining notes are on the crystal's structure and ground state.", "The ground state's moments on plutonium are the spins alone, without the orbital moments that spin–orbit coupling brings. The real moments on plutonium, and their order, may be quite different, or they may vanish.", "Against the structure on which the magnetic orders were first compared, the lowest one's relaxation strains the crystal by up to 1.2% and shifts atoms by up to 0.06 Å.", "The ground state's band edges weren't searched for again with spin–orbit coupling, so its gap with that may be too wide."]}, "run_times": {"this_property": ["r²SCAN+rVV10 single point with band energies, 6 runs (24 atoms, 60 k-points, spin-polarised): from 4.5 min (bands at 24 k-points) to 19 min (bands at 154 k-points) on 16 vCPUs (Intel Xeon), summing to 68 min.", "BoltzTraP2, band interpolation and Boltzmann transport (24 atoms, 24 bands, 386 irreducible k-points): 4 s on 4 vCPUs (AMD EPYC).", "Together these used 18 vCPU-hours."]}}